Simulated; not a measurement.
{"formula": "CuNi5Br12", "space_group": "C2/m", "property": "relaxed structure and formation energy", "method": {"name": "r²SCAN+U+rVV10 (U = 3 eV on Cu and 2.4 eV on Ni)", "program": "dft", "known_error": "On oxides, oxysalts and halides of mono- and divalent Cu in our tests, each left out of the fit of its elements' energies, it missed measured formation enthalpies by 0.02 eV per atom on average. Its competing phases and elements may have used any of our builds. Put on one zero, their energies agreed within 0.13 meV per atom in nine of ten, but about one magnetic run in fifty ended in another state."}, "notes": ["A learned potential took the relaxation's first steps, and DFT finished it. No distortion of lower symmetry was looked for, except any that an order of spins or orbitals brings, so the crystal may be unstable against one.", "The hull is built from a list of measured and predicted phases of these elements, in the same method. Most of those were relaxed by a learned potential and then loosely by DFT, which in a few left the potential's cell as it was.", "The energies of the metals with a U, and of O₂, F₂ and Cl₂, each have a shift that is fitted to measured formation enthalpies.", "A label such as Ni1 counts that element's sites, in the structure's order.", "The formation energy is relative to Cu's fitted energy, Ni's fitted energy and solid Br₂.", "Our list of phases has no other structure of this formula, so none was compared.", "In our tests on five chlorides and bromides, the gap in r²SCAN with a U was up to 1.5 eV too narrow.", "r²SCAN+U+rVV10 can choose the wrong magnetic order, or give one to a crystal that really has none.", "Where Cu is beyond divalent, the gap and the moments can be false: r²SCAN with a U gave both to LaCuO₃, whose films are paramagnetic metals (Wang et al., arXiv:2504.07369, 2025)."], "caution": "Some of these results are doubtful; see the notes after them.", "structure": {"cell": {"a": 6.308, "b": 11.055, "c": 12.381, "beta": 99}, "sites": [["Cu", "2a", 0, 0, 0], ["Ni", "2d", 0, 0.5, 0.5], ["Ni", "4g", 0, 0.3305, 0], ["Ni", "4h", 0, 0.1665, 0.5], ["Br", "4i", 0.1302, 0, 0.383], ["Br", "4i", 0.2866, 0, 0.8869], ["Br", "8j", 0.1306, 0.3336, 0.3832], ["Br", "8j", 0.2112, 0.1706, 0.1197]], "relaxed_in": "r²SCAN+U+rVV10 (U = 3 eV on Cu and 2.4 eV on Ni)", "before_relaxation": {"source": "a calculated one from the Alexandria database", "space_group": "C2/m", "cell": {"a": 6.392, "b": 11.075, "c": 13.596, "beta": 90.09}, "sites": [["Cu", "2a", 0, 0, 0], ["Ni", "2d", 0, 0.5, 0.5], ["Ni", "4g", 0, 0.3334, 0], ["Ni", "4h", 0, 0.1667, 0.5], ["Br", "4i", 0.1663, 0, 0.3972], ["Br", "4i", 0.3408, 0, 0.8956], ["Br", "8j", 0.1662, 0.3333, 0.3972], ["Br", "8j", 0.1707, 0.1704, 0.1043]]}}, "values": {"formation_energy_eV_per_atom": -0.619, "energy_above_hull_meV_per_atom": 11, "band_gap_eV": 0.58, "density_g_per_cm3": 5.12, "volume_Å3_per_atom": 23.69, "magnetic_order": "ferrimagnetic", "kind_of_order_is_decided_in_this_method": true, "net_moment_μB_per_formula_unit": 1.0, "dimensions_of_bonding": 2, "is_polar": false, "nearest_neighbours_Å": {"Cu–Br": 2.45, "Ni–Br": 2.52}, "neighbours": {"Cu": "6 Br (2 at 2.45 and 4 at 2.63 Å) [CuBr₆ octahedron]", "Ni1, Ni2 and Ni3": "6 Br at 2.52 to 2.59 Å [NiBr₆ octahedron]", "Br1 and Br3": "3 Ni at 2.54 to 2.56 Å", "Br2 and Br4": "1 Cu at 2.45 to 2.63 Å and 2 Ni at 2.52 to 2.59 Å"}, "shortest_distances_of_other_pairs_Å": {"Ni–Ni": 3.62, "Cu–Ni": 3.65}, "lowest_mixture_of_other_formulas": [{"formula": "NiBr2", "space_group": "R-3m", "share_of_atoms": 0.833, "formation_energy_eV_per_atom": -0.666, "structure_is_from": "the Materials Project"}, {"formula": "CuBr2", "space_group": "C2/m", "share_of_atoms": 0.167, "formation_energy_eV_per_atom": -0.451, "structure_is_from": "the Materials Project"}], "energy_above_that_mixture_meV_per_atom": 11}, "notes_on_the_results": {"notes": ["Through its 6 Br, Cu shares edges with 6 Ni. Through their 6 Br, Ni1 and Ni3 each share edges with 6 Ni. Through its 6 Br, Ni2 shares edges with 3 Cu and 3 Ni.", "The strongest bonds, judged by their lengths, form layers, and the shortest contact between those is Br–Br at 3.83 Å.", "Occupations of the d shells' natural orbitals, out of 1 for each spin, with U = 3 eV on Cu and 2.4 eV on Ni: Cu, majority 1.00 × 5 and minority 1.00 × 4, 0.53; Ni1, majority 1.00 × 5 and minority 1.00 × 3, 0.20 × 2; Ni2, majority 1.00 × 5 and minority 1.00 × 2, 0.99, 0.21, 0.19; Ni3, majority 1.00 × 5 and minority 1.00 × 3, 0.21, 0.20.", "The electrons with a U may settle in several states, and this is the lowest that a search found in this cell.", "Whether the band gap is direct is left open, since the calculated cell is nearly 3 copies of a smaller one, whose bands it folds together."]}, "run_times": {"relaxation_and_ground_state": ["The learned potential PET-OMat, first guess at the structure, which DFT may not use (18 atoms): 7 s on 4 vCPUs (AMD EPYC).", "r²SCAN+U+rVV10 single point (18 atoms, 24 k-points, spin-polarised): 51 s on 16 vCPUs (Intel Xeon).", "r²SCAN+U+rVV10 search for the lowest filling of the orbitals, 2 runs (18 atoms, 9 k-points, spin-polarised, light settings): 39 s to 6.5 min each on 4 vCPUs (Intel Xeon).", "r²SCAN+U+rVV10 single point, 59 runs (spin-polarised): from 8 s (18 atoms, 30 k-points, light settings) to 43 s (36 atoms, 15 k-points, light settings) on 16 vCPUs (Intel Xeon), summing to 18 min.", "r²SCAN+U+rVV10 single point, 3 runs (18 atoms, light settings): from 17 s to 18 s (both of those: 12 k-points, spin-polarised) on 4 vCPUs (Intel Xeon), summing to 53 s.", "r²SCAN+U+rVV10 relaxation, 6 runs (spin-polarised): from 16 s (18 atoms, 50 k-points, 2 steps) to 84 s (36 atoms, 48 k-points, 2 steps) on 16 vCPUs (Intel Xeon), summing to 4.2 min.", "r²SCAN+U+rVV10 single point with band energies, 3 runs (18 atoms, 96 k-points, spin-polarised): from 32 s (bands at 28 k-points) to 84 s (bands at 120 k-points) on 16 vCPUs (Intel Xeon), summing to 2.9 min.", "Together these used 7.4 vCPU-hours."]}}